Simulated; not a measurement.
{"formula": "SrCuGaSi2", "space_group": "I-4m2", "property": "relaxed structure and formation energy", "method": {"name": "r²SCAN", "program": "dft", "known_error": "On alloys and other crystals with few anions or none in our tests, it missed measured formation enthalpies by 0.05 eV per atom and volumes by 1.5% on average. Its competing phases and elements may have used any of our builds. Put on one zero, their energies agreed within 0.13 meV per atom in nine of ten, but about one magnetic run in fifty ended in another state."}, "notes": ["A learned potential took the relaxation's first steps, and DFT finished it. No distortion of lower symmetry was looked for, except any that an order of spins or orbitals brings, so the crystal may be unstable against one.", "The hull is built from a list of measured and predicted phases of these elements, in the same method. Most of those were relaxed by a learned potential and then loosely by DFT, which in a few left the potential's cell as it was.", "In our tests the cohesive energies of 22 transition metals missed by 0.4 eV per atom on average, and a compound carries its elements' errors in proportion.", "The states at the Fermi level are averaged over about 0.1 eV.", "The formation energy is relative to fcc Sr (ferromagnetic in r²SCAN, unlike the real metal; the moments lower that metal by about 8 meV per Sr atom), fcc Cu, α-Ga and diamond Si.", "Our list of phases has no other structure of this formula, so none was compared."], "structure": {"cell": {"a": 4.289, "c": 10.02}, "sites": [["Sr", "2a", 0, 0, 0], ["Cu", "2c", 0, 0.5, 0.25], ["Ga", "2d", 0, 0.5, 0.75], ["Si", "4e", 0, 0, 0.3807]], "relaxed_in": "r²SCAN", "before_relaxation": {"source": "a calculated one from the Alexandria database", "space_group": "I-4m2", "cell": {"a": 4.321, "c": 10.088}, "sites": [["Sr", "2a", 0, 0, 0], ["Cu", "2c", 0, 0.5, 0.25], ["Ga", "2d", 0, 0.5, 0.75], ["Si", "4e", 0, 0, 0.3804]]}}, "values": {"formation_energy_eV_per_atom": -0.343, "energy_above_hull_meV_per_atom": 50, "cohesive_energy_eV_per_atom": 3.92, "band_gap_eV": 0.0, "states_at_fermi_level_per_eV_per_atom": 0.16, "unenhanced_sommerfeld_coefficient_mJ_per_K2_per_mol_of_atoms": 0.37, "density_g_per_cm3": 4.99, "volume_Å3_per_atom": 18.43, "magnetic_order": "none", "dimensions_of_bonding": 3, "is_polar": false, "nearest_neighbours_Å": {"Si–Si": 2.39, "Cu–Si": 2.51, "Ga–Si": 2.51, "Sr–Si": 3.26}, "neighbours": {"Sr": "8 Si at 3.26 Å, 4 Cu at 3.30 Å and 4 Ga at 3.30 Å [2 more Si at 3.81 Å]", "Cu": "4 Si at 2.51 Å, 4 Ga at 3.03 Å and 4 Sr at 3.30 Å", "Ga": "4 Si at 2.51 Å, 4 Cu at 3.03 Å and 4 Sr at 3.30 Å", "Si": "1 Si at 2.39 Å, 2 Cu at 2.51 Å, 2 Ga at 2.51 Å and 4 Sr at 3.26 Å [1 more Sr at 3.81 Å]"}, "lowest_mixture_of_other_formulas": [{"formula": "Sr2CuSi3", "space_group": "Fmmm", "share_of_atoms": 0.406, "formation_energy_eV_per_atom": -0.549, "structure_is_from": "OQMD"}, {"formula": "SrGa4", "space_group": "I4/mmm", "share_of_atoms": 0.25, "formation_energy_eV_per_atom": -0.479, "structure_is_from": "the Materials Project"}, {"formula": "SrCu9Si4", "space_group": "I4/mcm", "share_of_atoms": 0.206, "formation_energy_eV_per_atom": -0.243, "structure_is_from": "the Materials Project"}, {"formula": "Si", "share_of_atoms": 0.138}], "energy_above_that_mixture_meV_per_atom": 50}, "notes_on_the_results": {"notes": ["No moments survive from a start with parallel spins.", "Its electrons could fill whole bands, but these overlap the next by at least 1.24 eV."]}, "run_times": {"relaxation_and_ground_state": ["The learned potential PET-MAD, first guess at the structure, which DFT may not use (5 atoms): 10 s on 4 vCPUs (AMD EPYC).", "r²SCAN single point, 4 runs (5 atoms): from 7 s (400 k-points, light settings) to 10 s (400 k-points, spin-polarised, light settings) on 4 vCPUs (AMD EPYC), summing to 34 s.", "r²SCAN relaxation (5 atoms, 400 k-points, 6 steps): 15 s on 4 vCPUs (AMD EPYC).", "r²SCAN single point with band energies (5 atoms, 512 k-points, bands at 199 k-points): 12 s on 4 vCPUs (AMD EPYC).", "Together these used 4.7 vCPU-minutes."]}}